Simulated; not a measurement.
{"formula": "MgCr2S4", "space_group": "Fd-3m", "property": "band gap", "method": {"name": "HSE06, without phonons or spin–orbit coupling", "program": "dft", "known_error": "In our tests on 44 magnetic insulators of 3d metals, HSE06 missed the measured gap, mostly an edge of absorption, by 0.7 eV on average, and was usually too wide."}, "notes": ["The least direct gap is taken within one spin.", "HSE06 can open a false gap in a magnetic chalcogenide, pnictide or intermetallic compound of V, Cr, Fe, Co or Ni that is really a metal, or make a real gap far too wide: in one of our tests three times the measured one.", "The remaining notes are on the crystal's structure and ground state.", "r²SCAN can choose the wrong magnetic order, or give one to a crystal that really has none."], "structure": {"origin_choice": 2, "cell": {"a": 10.179}, "sites": [["Mg", "8a", 0.125, 0.125, 0.125], ["Cr", "16d", 0.5, 0.5, 0.5], ["S", "32e", 0.2626, 0.2626, 0.2626]], "relaxed_in": "r²SCAN", "starting_structure": "a calculated one from the Materials Project"}, "values": {"band_gap_eV": 2.4, "gap_type": "indirect", "valence_top_at": "Γ", "conduction_bottom_at": "X", "least_direct_gap_eV": 2.87, "least_direct_gap_at": "X"}, "ground_state": {"method": "r²SCAN", "program": "dft", "energy_above_hull_meV_per_atom": 0, "band_gap_eV": 1.69, "magnetic_order": "ferromagnetic"}, "notes_on_the_results": {"notes": ["Both edges belong to the majority spin."]}, "run_times": {"this_property": ["HSE06 single point with band energies (14 atoms, 3×3×3 k-mesh, bands at 4 k-points, spin-polarised): 34 s on 16 vCPUs (AMD EPYC)."]}}